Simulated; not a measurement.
{"formula": "C5H8O4", "space_group": "C2/c", "property": "refractive index and optical absorption", "method": {"name": "r²SCAN+rVV10 by independent particles, moved to HSE06's gap, without excitons, local fields, phonons or spin–orbit coupling", "program": "dft", "known_error": "In our tests on three crystals of molecules or rare-gas atoms the refractive index was 6 to 9% too high, partly because their relaxed cells are denser than the measured ones."}, "notes": ["The onsets rest on HSE06's gap, which is too narrow in such crystals, and leave out excitons, which lower a real edge and so take back much of that error, or reverse it. In our two tests, that gap lay 0.3 and 0.4 eV above the measured edge of absorption.", "Coordinates of k are in the reciprocal axes of the conventional cell.", "The remaining notes are on the crystal's structure and ground state.", "In a crystal of molecules, the gap in r²SCAN+rVV10 was typically 35 to 45% narrower than by G₀W₀ in our tests."], "values": {"refractive_index_at_long_wavelengths": 1.59, "electronic_permittivity": 2.53, "refractive_index_at_589_nm": 1.6, "refractive_index_at_589_nm_by_polarisation": {"at 29° from c": 1.54, "at 18° from a": 1.62, "along b": 1.64}, "birefringence_at_long_wavelengths": 0.092, "birefringence_at_589_nm": 0.096, "abbe_number": 67, "onset_of_direct_absorption_at_1_per_μm_eV": 7.06, "onset_above_band_gap_eV": 0.24, "onset_of_direct_absorption_at_10_per_μm_eV": 7.8, "direct_absorption_at_589_nm_per_μm": 0, "efficiency_of_an_ideal_solar_cell_0.5_μm_thick_by_direct_absorption_percent": 0.0}, "structure": {"cell": {"a": 12.894, "b": 4.631, "c": 9.33, "beta": 100.76}, "sites": [["C", "4e", 0, 0.1436, 0.25], ["C", "8f", 0.0801, 0.049, 0.6956], ["C", "8f", 0.1547, 0.0961, 0.1142], ["H", "8f", 0.0394, 0.2845, 0.3376], ["H", "8f", 0.0395, 0.2122, 0.6197], ["H", "8f", 0.1261, 0.1732, 0.7846], ["H", "8f", 0.2147, 0.4626, 0.953], ["O", "8f", 0.1352, 0.3251, 0.0475], ["O", "8f", 0.2414, 0.0537, 0.614]], "relaxed_in": "r²SCAN+rVV10", "starting_structure": "a measured one from the Crystallography Open Database"}, "ground_state": {"method": "r²SCAN+rVV10", "program": "dft", "energy_above_hull_meV_per_atom": 118, "magnetic_order": "none"}, "notes_on_the_results": {"notes": ["Every transition is moved up by 1.32 eV, which makes the least direct gap 6.84 eV, as in HSE06. That is also its band gap, to within 0.02 eV.", "The transition across r²SCAN+rVV10's least direct gap, at a point near k = (0, 0.4, 0), is forbidden or nearly so: its Kane energy 2|p|²/m is under 0.01 eV. The first transition at that point whose mean Kane energy is 1 eV or more lies 1.55 eV higher.", "Some polarisation reaches 1 per μm at 7.02 eV, and at 7.19 eV all of them do, a spread of 0.17 eV. The first polarisation lies perpendicular to the bc plane and the last along b, 90° apart.", "Up to 14 eV, the mean ε₂, smoothed by 0.1 eV, has a peak of 3.3 at 8.7 eV.", "The remaining notes are on the crystal's structure and ground state.", "Its volume ends 12% smaller and its cell's c ends 7% shorter than in the measured structure from which it began. The calculation leaves out thermal and zero-point expansion."]}, "run_times": {"this_property": ["HSE06 single point with band energies (34 atoms, 24 k-points, bands at 6 k-points): 14 s on 16 vCPUs (AMD EPYC).", "r²SCAN+rVV10 single point with independent-particle optics (34 atoms, 60 k-points, 130 bands, k·p interpolation between the k-points): 18 s on 16 vCPUs (AMD EPYC).", "r²SCAN+rVV10 single point with independent-particle optics (34 atoms, 60 k-points, 1 k-point for the optics, 55 empty bands): 12 s on 16 vCPUs (AMD EPYC).", "Together these used 12 vCPU-minutes."]}}